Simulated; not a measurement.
{"property": "binding of a point defect to a dislocation", "host": "GaP", "host_structure": "zinc-blende", "dislocation": "Lomer edge dislocation", "burgers_vector": "1/2⟨110⟩, 3.86 Å long", "line": "⟨110⟩", "glide_plane": "{001}", "core": "Ga core", "form": "5/7 ring (rings as seen along the line)", "defect": "interstitial Be", "series": ["Interstitials at the Lomer edge dislocation (Ga core) in GaP, by defect", "Interstitial Be at the dislocations of GaP, by dislocation"], "definition": "The defect's energy in the perfect crystal less that at its best place found at the core, each over the same cell without it, so that a positive value means attraction. The defect is defined by the atoms added and removed, and may take any shape. The main value has the Fermi level at the middle of each method's own gap, and on each side the charge that HSE06 makes stable there, among those found. The cores' own bands keep their filling.", "cell": "A periodic cell of 560 atoms, 15.4 Å long along the line, has two straight dislocations of opposite sign. Each lies 19 Å from the nearest other, and the cell was strained to cancel its mean stress, except along the line. The two cores are chemically unlike, and can carry opposite charges, which shifts each one's electrostatic potential. One dislocation takes the defect.", "method": "Plane-wave PAW DFT in our DFT code, at 0 K, with no vibrations or spin–orbit coupling. Every run has a cutoff of 330 eV (the middle of its fade, and below the program's default for many elements) and Gaussian smearing of 0.01 eV. r²SCAN relaxed the structures, at its own lattice. The values in HSE06 and a dielectric-dependent r²SCAN hybrid (10.7% exact exchange, which is 1/ε∞ in r²SCAN) are single points on those. Each supercell's energy follows our DFT code's search for lower electronic states, magnetic ones included. The reference is a perfect supercell of 576 atoms with the same length along the line. Forces are under 0.02 eV/Å, at the k-point (¼, ¼, ¼). Charged cells have Kumagai and Oba's correction, with r²SCAN's static permittivity (a mean of 11.4), and the two cells are aligned by the potential at the atoms farthest from the cores. A charge counts only where our own test finds its carriers bound to the defect, and not spread through the cell or along a core. A carrier that only a hybrid's own relaxation would trap is missed.", "search": "At the core the learned potential PET-MAD made 93 relaxations, from unlike hollows and other places and from random leaps. At each charge of the main search another learned potential relaxed 73 starts. In 168 more in all, the interstitial had changed places with a near atom. DFT relaxed 23 structures: the lowest of those, and at other charges its own lowest and some with a bond opened. The perfect crystal was searched likewise, with 10 in DFT.", "known_errors": "This kind of calculation missed its small check against measurements. In Si, r²SCAN binds neutral O 44% and neutral B 90% more strongly than measured, and neutral Au 53% more weakly, though measurements average over sites. A weaker check of sites, mostly against images of nitride alloys, passed with 9 of 10: in eight cases in GaN, AlN and diamond (four from one experiment) r²SCAN puts the solute on the observed side of the core, as its size alone would, and in GaN it picks the dislocation that gathers more Al, but not the one that gathers more Mg. Binding energies in other hosts, and the charge levels, are unchecked. In 15 repeats, a cell with 1.8 times the atoms changed r²SCAN's binding by 0.025 eV (3%) on average, and by up to 0.08 eV (20%) for a charged dopant in GaAs. In 5, a longer line changed it by 0.016 eV (1%) on average. In 29 random cases, two searches from different seeds, one twice as wide and neither with exchanges of atoms, gave main values within 0.05 eV in 25. For a vacancy and an interstitial in SiC they differed by 0.6 and 0.7 eV (19 and 66%). In 6 cases the energy at some charge differed by over 0.1 eV, so the other charges and the levels are less sure. On 67 bindings in 14 semiconductors, r²SCAN in VASP differed by 0.024 eV (2%) on average, and at most by 0.18 eV (43%), for Cu in InP. That leaves out five in which VASP ended in another spin state, and those in which it gave no value. In 58 tests of r²SCAN, PBEsol and RPBE on small cells, these settings gave forces within 0.5% of those at 600 eV with the default cores.", "doubts": ["Some of these results are doubtful; see the notes after them."], "charge": {"at_the_core": 0, "in_the_perfect_crystal": 2}, "binding_energy_eV": {"r²SCAN": 1.98, "HSE06": 1.83, "dielectric-dependent r²SCAN hybrid": 1.91}, "by_charge": {"+2": {"r²SCAN at the core": "2 P + 5 Ga at 2.08–2.46 Å, 0.0 μB", "r²SCAN in the perfect crystal": "4 P + 6 Ga at 2.30–2.84 Å, 0.0 μB"}, "+1": {"r²SCAN at the core": "3 P at 2.09–2.13 Å, 1.0 μB", "r²SCAN in the perfect crystal": "4 P + 6 Ga at 2.30–2.83 Å, 1.0 μB", "binding_eV": {"r²SCAN": 1.91, "HSE06": 2.01}}, "0": {"r²SCAN at the core": "3 P at 2.10–2.14 Å, 0.0 μB", "r²SCAN in the perfect crystal": "4 P + 1 Ga at 2.11–2.37 Å, 0.0 μB", "binding_eV": {"r²SCAN": 2.21, "HSE06": 2.26}}, "−2": {"r²SCAN at the core": "leaves electrons in a band", "r²SCAN in the perfect crystal": "leaves electrons in a band"}}, "charge_levels": {"about": "Transitions between the charges that count, in eV above the perfect crystal's valence edge, so with no shallow, hydrogen-like ones. HSE06 has only the charges that r²SCAN makes stable, or nearly so, in or near its gap, at the core or in the crystal. The core's are given only within the window in which the clean core stays neutral, as judged by the clean array's bands and by opening a bond to trap two carriers.", "r²SCAN": {"crystal's_gap": 1.85, "in_the_perfect_crystal": {"+2/0": 1.04}, "window": [0.34, 1.14], "at_the_core": {"+2/+1": 0.59, "+1/0": 0.68}, "binding_eV_with_the_Fermi_level_at_the_window's_ends": [2.21]}, "HSE06": {"crystal's_gap": 2.23, "in_the_perfect_crystal": {"+2/0": 1.33}, "window": [0.5, 1.59], "at_the_core": {"+2/+1": 0.9, "+1/0": 0.93}, "binding_eV_with_the_Fermi_level_at_the_window's_ends": [2.26]}}, "by_place": {"about": "r²SCAN's binding at each unlike place that it relaxed, with the charge +2 there and in the perfect crystal. ", "columns": ["x from the core's middle (Å)", "y", "the clean site's volume (% over the crystal's)", "nearest atoms", "binding (eV)"], "rows": [[0.0, -2.1, 0.3, "2 P + 5 Ga at 2.08–2.46 Å"], [1.7, -4.2, -5.3, "4 P + 3 Ga at 2.20–2.71 Å"], [-3.2, 1.0, 7.9, "3 P at 2.08–2.13 Å"], [2.5, -1.0, 2.7, "3 P + 3 Ga at 2.09–2.55 Å"], [1.8, -2.0, -0.3, "3 P + 1 Ga at 2.08–2.56 Å"], [3.8, 1.8, 6.2, "3 P + 1 Ga at 2.09–2.55 Å"], [1.6, 4.4, 12.2, "3 P at 2.11–2.21 Å"]]}, "structures_in_r²SCAN": {"about": "Of the main states. Atoms are given in Å from the guest, with z along the line, and at the core y normal to {001}. The crystal's nearest neighbours are 2.36 Å apart. An interstitial's clean site is the six nearest atoms of the clean cell. A Löwdin charge depends on its basis, and suits only a comparison of the two places.", "clean_core": {"period_ang": 3.86, "in_7.71_ang_of_line": {"rings_of_3_4_5_or_7_atoms": {"5": 4, "7": 4}, "atoms_without_their_four_usual_neighbours": {"Ga bonded to 1 Ga and 3 P": 4}}, "shortest_and_longest_bonds_ang": {"Ga–P": [2.27, 2.62], "Ga–Ga": [2.42, 2.42]}, "least_and_greatest_bond_angle_deg": [99, 133]}, "at_the_core": {"ang_from_the_core's_middle": 3.3, "side": "away from the extra half-plane (stretched)", "clean_site's_Voronoi_volume_percent_over_the_crystal's": 7.9, "nearest_atoms": "3 P at 2.10–2.14 Å", "host_atoms_that_moved_over_0.3_bonds": 1, "Lowdin_charge_e": 1.38, "moment_added_to_the_cell_muB": 0.0, "atoms": ["Be 0.00 0.00 0.00", "P -1.16 1.76 0.00", "P 0.20 -1.01 -1.88", "P 0.21 -1.01 1.88", "Ga 2.56 -0.69 0.00", "Ga -3.27 0.51 0.00", "Ga -1.84 -2.34 1.96", "Ga -1.84 -2.34 -1.96", "Ga 1.84 -2.69 -1.94", "Ga 1.84 -2.69 1.94", "Ga -0.93 3.17 -1.91", "Ga -0.93 3.17 1.91", "Ga 0.71 0.31 -3.81", "Ga 0.72 0.31 3.81", "P 3.53 1.66 0.00", "P 1.35 -3.93 0.00", "P -3.61 -0.85 -1.93", "P -3.61 -0.85 1.93"]}, "in_the_perfect_crystal": {"nearest_atoms": "4 P + 6 Ga at 2.30–2.84 Å", "host_atoms_that_moved_over_0.3_bonds": 0, "Lowdin_charge_e": 1.51, "moment_added_to_the_cell_muB": 0.0, "charge_correction_eV": 0.27, "atoms": ["Be 0.00 0.00 0.00", "P 2.17 0.77 0.00", "P -0.01 -2.30 0.00", "P -1.09 0.77 -1.88", "P -1.09 0.77 1.88", "Ga 2.30 -1.63 0.00", "Ga 1.15 1.64 2.00", "Ga 1.15 1.64 -2.00", "Ga -1.16 -1.63 2.00", "Ga -1.16 -1.63 -2.00", "Ga -2.32 1.64 0.00"]}}, "notes_on_the_results": {"doubts": ["So whatever happens over about 5 Å from a core may owe more to the cell than to a lone dislocation."]}, "run_times": ["r²SCAN relaxation of the host alone in the dipole's cell, with a search for lower electronic states, in our DFT code (560 atoms): 37 s on one H200.", "a search of a defect's sites and shapes, with the learned potential PET-MAD, 2 runs (560 to 576 atoms): 325 to 730 s each on 16 vCPUs (AMD EPYC).", "r²SCAN relaxation of the defect in the dipole's cell, with a search for lower electronic states, in our DFT code, 23 runs (561 atoms): 44 to 184 s each on one H100.", "relaxations with a learned potential, and not DFT, 13 runs (561 to 577 atoms): 8 to 16 s each on one shared H100.", "r²SCAN relaxation of the host after the guest has left, in the dipole's cell, with a search for lower electronic states, in our DFT code, 4 runs (560 atoms): 39 to 70 s each on one H100.", "HSE06 single point of the defect in the dipole's cell, with a search for lower electronic states, in our DFT code, 3 runs (561 atoms): 88 to 129 s each on one H100.", "HSE06 single point of the host alone in the dipole's cell, with a search for lower electronic states, in our DFT code (560 atoms): 84 s on one H200.", "r²SCAN relaxation of carriers that the clean core traps, in the dipole's cell, with a search for lower electronic states, in our DFT code (560 atoms): 41 s on one H200.", "HSE06 single point of carriers that the clean core traps, in the dipole's cell, with a search for lower electronic states, in our DFT code (560 atoms): 81 s on one H100.", "r²SCAN relaxation of carriers that the clean core traps, in the dipole's cell, with a search for lower electronic states, in our DFT code (560 atoms): 63 s on one H100.", "dielectric-dependent r²SCAN hybrid single point of the defect in the dipole's cell, with a search for lower electronic states, in our DFT code (561 atoms): 111 s on one H100.", "dielectric-dependent r²SCAN hybrid single point of the host alone in the dipole's cell, with a search for lower electronic states, in our DFT code (560 atoms): 104 s on one H200.", "r²SCAN relaxation of the host alone in the perfect supercell, with a search for lower electronic states, in our DFT code (576 atoms): 35 s on one H200.", "r²SCAN relaxation of the defect in the perfect supercell, with a search for lower electronic states, in our DFT code, 10 runs (577 atoms): 41 to 105 s each on one H100.", "HSE06 single point of the defect in the perfect supercell, with a search for lower electronic states, in our DFT code, 3 runs (577 atoms): 87 to 101 s each on one H100.", "HSE06 single point of the host alone in the perfect supercell, with a search for lower electronic states, in our DFT code (576 atoms): 79 s on one H200.", "dielectric-dependent r²SCAN hybrid single point of the defect in the perfect supercell, with a search for lower electronic states, in our DFT code (577 atoms): 122 s on one H100.", "dielectric-dependent r²SCAN hybrid single point of the host alone in the perfect supercell, with a search for lower electronic states, in our DFT code (576 atoms): 112 s on one H200."]}